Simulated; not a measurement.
{"material": "amorphous SiO₂/largely crystalline HfO₂ with an oxide layer of 50% Gd and 50% Sm", "family": "dipole layers between amorphous silica and largely crystalline hafnia", "design": {"dopant": "Sm", "codopant": "Gd", "share": 50}, "added_cations_1e14_per_cm2": {"Gd": 3.63, "Sm": 3.63}, "method": "Learned potentials made this structure. NEP89 quenched the two films, and PET-MAD relaxed them, and then, with every mass set to 25 u, melted the middle of the stack at 5000 K, held it at 3200 K for 4.5 ps, cooled it to 1400 K in 9 ps and then to 100 K, and relaxed it. r²SCAN in VASP at 420 eV (PAW, Γ point, dipole correction) then relaxed it for up to 12 steps, towards 0.12 eV/Å. Atoms tagged 0 stayed where the potentials put them, and those tagged 2 moved as one body. A threshold shift is the vacuum step of a blank, which is the same stack with a layer of HfO₂, less this stack's. The learned potential is poor for open 4f shells, so it melted Y in place of Gd, and only the DFT relaxation tells the two apart. There Gd is trivalent, with its 4f electrons held in the core, so their levels are left out of the gap. The learned potential is poor for open 4f shells, so it melted Y in place of Sm, and only the DFT relaxation tells the two apart. There Sm is trivalent, with its 4f electrons held in the core, so their levels are left out of the gap. Our DFT code has no PAW file of Eu, Gd or Yb with 4f in the core, so VASP calculated these cells. The undoped ones are our DFT code's.", "check_against_measurements": "This method missed its check: for six elements, differences between mean shifts were 0.32 V off, where 0.25 was allowed and predicting no change gives 0.44. That supports a large change's direction, and not its size. The other quantities are unchecked. Measured with Gd alone, in other stacks: about −0.35 V from a cap of unknown dose, though +0.11 V without the gate's silicon overlayer (Caraveo-Frescas et al., Applied Physics Letters, 2012). No measured shift was compared for Sm.", "limits": "There is no silicon channel, gate metal or fixed charge, and the layer was put at the interface by hand. The potentials have no explicit long-range electrostatics. PET-MAD's energies favour large dipoles more than r²SCAN's do, so it probably exaggerates differences between layers. The slab's free faces can set its gap. The melt's height is fixed by an assumed volume for each oxide, which the added thickness mostly repeats.", "note": "This is one small glass. Its step scatters from glass to glass by 0.6 to 1.2 V, depending on the layer, so only the mean of many is a prediction. A state's shares are of its weight inside VASP's PAW spheres, and another division would give other shares.", "caution": "Some of these results are doubtful; see the notes after them.", "zero_of_the_shifts": "The blank only adds HfO₂ to HfO₂, which should shift nothing, yet its vacuum step lies 0.26 ± 0.05 V from that of the stack with no layer, for an unknown cause. So the zero of these shifts is unsure by about that much, and those from the blank were mostly more negative than the measured ones.", "threshold_shift_of_all_cells_V": {"mean": -0.564, "standard_error": 0.083, "cells": 127, "mean_from_the_stack_with_no_layer": -0.296}, "r2SCAN": {"vacuum_step_hafnia_less_silica_eV": -0.359, "slab_gap_eV": 3.963, "highest_filled_state_shares": {"O": 0.93, "Si": 0.0, "Hf": 0.07, "Sm": 0.01, "Gd": 0.0}, "lowest_empty_state_shares": {"O": 0.45, "Si": 0.23, "Hf": 0.14, "Sm": 0.03, "Gd": 0.16}, "threshold_shift_V": -1.502, "largest_force_left_eV_per_angstrom": 0.331, "dopants": {"Gd": {"effective_coordination_number": 4.85, "oxygen_bond_angstrom": 2.238, "share_of_its_oxygens_on_Si": 0.33, "share_of_its_oxygens_on_Hf": 0.67}, "Sm": {"effective_coordination_number": 5.94, "oxygen_bond_angstrom": 2.343, "share_of_its_oxygens_on_Si": 0.3, "share_of_its_oxygens_on_Hf": 0.7}}, "Si_O_Si_bridges": 44, "oxygens_on_one_Si": 8, "O_O_bonds": 0}, "structure_from_the_learned_potentials": {"cell_angstrom": [10.5, 10.5, 29.0], "elements": "O O O O Si O Si O O O O O Si O O Si Si Si O Si Si O O O Si O Si O O Si O O O Si O O O O O Si Si O O Si O O O O O Si Si O O O O O O Si Si O Si O O O Si Si O O Si O O Si O Hf Hf O O O O O O O O O O O O Hf O O Hf Hf O O O Hf Hf O O Hf O Hf Hf O Hf Hf Hf Hf O O Hf O Hf O O O O O O O O O O Hf O O O O Hf Hf Hf Hf O O O O Hf O Hf O O Hf O O O Sm Sm O Gd O O O O Sm O O O Sm O O Gd Gd O Gd", "tags": "01001111001000010100011011110001001000001110110010001011111100011010110121211222221112211222122211121112112111222212111121112122211212222221211111111111111111111111", "positions_angstrom": [[7.958, 3.794, 7.566], [6.108, 8.561, 9.987], [5.118, 6.359, 5.265], [9.864, 5.05, 6.015], [2.834, 9.874, 9.434], [0.787, 2.928, 9.68], [3.325, 4.113, 11.047], [6.448, 10.379, 11.908], [9.252, 0.925, 7.717], [0.346, 1.408, 5.584], [3.105, 5.434, 11.972], [6.62, 9.999, 7.579], [1.799, 3.466, 8.528], [5.679, 4.941, 7.354], [5.818, 0.955, 5.406], [9.918, 5.747, 13.872], [1.825, 1.175, 6.261], [6.086, 8.823, 11.579], [1.164, 7.209, 6.472], [4.845, 2.131, 5.957], [5.746, 4.946, 5.722], [6.44, 3.591, 9.615], [7.142, 2.421, 11.879], [1.703, 10.051, 6.267], [1.396, 1.894, 10.794], [4.848, 8.587, 12.559], [7.819, 6.355, 11.648], [6.724, 5.153, 11.699], [5.318, 7.782, 7.595], [0.31, 5.913, 7.046], [3.46, 8.271, 5.92], [2.614, 0.554, 13.328], [8.858, 8.914, 8.746], [5.643, 9.071, 8.528], [2.386, 9.025, 10.788], [2.117, 8.838, 8.346], [7.311, 4.863, 5.257], [4.976, 3.59, 5.205], [1.847, 2.175, 7.549], [2.095, 8.552, 6.747], [9.346, 7.464, 9.316], [0.592, 9.167, 12.535], [8.257, 0.666, 10.202], [9.296, 1.217, 6.087], [3.067, 4.225, 14.351], [3.113, 4.045, 9.425], [4.357, 10.012, 8.846], [9.771, 6.56, 8.072], [8.192, 6.647, 10.102], [6.4, 3.652, 8.038], [5.002, 7.804, 5.995], [8.697, 2.614, 5.511], [0.061, 7.678, 10.371], [8.28, 0.032, 5.538], [0.142, 10.213, 9.901], [8.649, 0.486, 13.015], [2.416, 2.909, 11.661], [9.225, 10.482, 9.086], [7.773, 0.884, 11.767], [0.915, 5.462, 13.312], [6.719, 10.214, 5.942], [3.318, 1.574, 5.684], [5.481, 2.404, 7.467], [0.348, 1.463, 11.864], [0.702, 9.046, 10.952], [8.514, 4.124, 6.069], [2.444, 0.894, 9.93], [6.064, 8.851, 5.317], [6.373, 3.664, 11.2], [7.204, 7.779, 12.245], [1.253, 4.799, 7.779], [2.491, 5.531, 13.565], [6.302, 2.323, 21.971], [6.196, 7.714, 17.969], [7.767, 2.321, 23.364], [10.23, 4.275, 20.134], [5.045, 4.04, 20.089], [1.049, 5.824, 21.974], [1.049, 9.328, 21.971], [1.052, 2.327, 21.981], [9.025, 9.337, 21.773], [3.813, 7.577, 23.73], [9.985, 9.376, 17.803], [9.761, 7.136, 14.642], [4.245, 7.027, 17.575], [6.619, 4.069, 23.793], [3.776, 9.338, 21.775], [9.174, 9.444, 19.587], [5.388, 9.465, 18.318], [3.811, 4.075, 23.741], [5.189, 7.572, 22.264], [7.772, 5.82, 23.363], [9.436, 1.118, 15.86], [1.374, 7.576, 23.783], [9.027, 2.324, 21.782], [5.183, 0.574, 22.263], [10.136, 3.276, 16.241], [9.479, 5.801, 18.08], [1.21, 7.037, 17.265], [10.433, 0.577, 22.266], [6.526, 0.222, 15.743], [2.868, 3.411, 16.364], [3.795, 9.128, 19.59], [6.624, 7.572, 23.789], [4.048, 5.83, 19.382], [2.716, 8.018, 16.392], [7.772, 9.325, 23.36], [7.745, 1.162, 16.982], [10.348, 0.586, 20.203], [8.151, 0.652, 18.918], [2.521, 5.824, 23.36], [6.299, 9.323, 21.974], [2.52, 2.325, 23.368], [9.059, 4.076, 23.737], [6.543, 5.778, 18.606], [1.368, 0.574, 23.792], [10.384, 2.257, 18.052], [4.317, 4.228, 17.628], [2.738, 1.799, 17.663], [4.197, 0.533, 20.064], [9.058, 0.573, 23.738], [7.842, 7.906, 19.214], [7.931, 3.166, 16.988], [6.284, 3.729, 18.234], [6.616, 0.574, 23.789], [10.216, 7.399, 20.11], [3.81, 0.577, 23.737], [1.371, 4.078, 23.795], [10.436, 7.576, 22.261], [9.319, 2.401, 19.669], [0.966, 5.997, 19.022], [10.435, 4.073, 22.269], [1.192, 2.189, 15.436], [9.026, 5.826, 21.777], [9.064, 7.578, 23.73], [3.779, 5.821, 21.777], [2.52, 9.328, 23.358], [3.776, 2.329, 21.782], [5.184, 4.07, 22.268], [2.407, 4.646, 19.466], [6.3, 5.82, 21.978], [8.411, 5.814, 19.711], [2.52, 7.252, 19.634], [1.485, 9.404, 15.425], [4.779, 3.481, 11.569], [0.966, 0.436, 17.116], [3.438, 2.558, 19.606], [7.219, 7.88, 16.267], [6.309, 8.964, 14.59], [5.078, 7.558, 20.12], [9.04, 5.839, 12.503], [4.213, 2.12, 15.454], [5.852, 1.834, 17.93], [2.794, 8.968, 13.322], [1.179, 4.382, 16.914], [9.491, 4.486, 14.791], [2.746, 9.54, 17.83], [0.22, 0.573, 13.797], [7.76, 3.785, 19.663], [2.834, 6.895, 14.394], [3.791, 2.221, 13.43], [4.489, 0.439, 16.845], [4.298, 9.073, 15.362], [9.564, 7.517, 16.673]]}, "structure_after_r2SCAN": {"cell_angstrom": [10.5, 10.5, 29.0], "elements": "O O O O Si O Si O O O O O Si O O Si Si Si O Si Si O O O Si O Si O O Si O O O Si O O O O O Si Si O O Si O O O O O Si Si O O O O O O Si Si O Si O O O Si Si O O Si O O Si O Hf Hf O O O O O O O O O O O O Hf O O Hf Hf O O O Hf Hf O O Hf O Hf Hf O Hf Hf Hf Hf O O Hf O Hf O O O O O O O O O O Hf O O O O Hf Hf Hf Hf O O O O Hf O Hf O O Hf O O O Sm Sm O Gd O O O O Sm O O O Sm O O Gd Gd O Gd", "tags": "01001111001000010100011011110001001000001110110010001011111100011010110121211222221112211222122211121112112111222212111121112122211212222221211111111111111111111111", "positions_angstrom": [[7.958, 3.794, 7.566], [6.152, 8.53, 9.953], [5.118, 6.359, 5.265], [9.864, 5.05, 6.015], [2.835, 9.861, 9.43], [0.795, 2.936, 9.682], [3.354, 4.016, 11.022], [6.372, 10.391, 11.788], [9.252, 0.925, 7.717], [0.346, 1.408, 5.584], [3.114, 5.313, 11.963], [6.62, 9.999, 7.579], [1.799, 3.466, 8.528], [5.679, 4.941, 7.354], [5.818, 0.955, 5.406], [10.014, 5.598, 13.843], [1.825, 1.175, 6.261], [6.117, 8.793, 11.546], [1.164, 7.209, 6.472], [4.845, 2.131, 5.957], [5.746, 4.946, 5.722], [6.493, 3.605, 9.605], [7.148, 2.411, 11.869], [1.703, 10.051, 6.267], [1.392, 1.867, 10.774], [4.895, 8.442, 12.489], [7.872, 6.31, 11.652], [6.718, 5.157, 11.696], [5.318, 7.782, 7.595], [0.31, 5.913, 7.046], [3.46, 8.271, 5.92], [2.656, 0.346, 13.24], [8.858, 8.914, 8.746], [5.643, 9.071, 8.528], [2.387, 8.996, 10.759], [2.117, 8.838, 8.346], [7.311, 4.863, 5.257], [4.976, 3.59, 5.205], [1.847, 2.175, 7.549], [2.095, 8.552, 6.747], [9.35, 7.46, 9.308], [0.543, 9.057, 12.482], [8.23, 0.674, 10.151], [9.296, 1.217, 6.087], [3.142, 3.844, 14.228], [3.128, 4.006, 9.401], [4.357, 10.012, 8.846], [9.771, 6.56, 8.072], [8.23, 6.613, 10.109], [6.4, 3.652, 8.038], [5.002, 7.804, 5.995], [8.697, 2.614, 5.511], [0.096, 7.644, 10.315], [8.28, 0.032, 5.538], [0.137, 10.193, 9.882], [8.599, 0.405, 12.935], [2.498, 2.776, 11.626], [9.224, 10.48, 9.077], [7.734, 0.862, 11.714], [0.931, 5.076, 13.248], [6.719, 10.214, 5.942], [3.318, 1.574, 5.684], [5.481, 2.404, 7.467], [0.307, 1.464, 11.809], [0.708, 9.015, 10.912], [8.514, 4.124, 6.069], [2.421, 0.871, 9.884], [6.064, 8.851, 5.317], [6.402, 3.664, 11.186], [7.29, 7.769, 12.215], [1.253, 4.799, 7.779], [2.512, 5.182, 13.545], [6.432, 1.73, 21.822], [6.278, 7.146, 17.863], [7.896, 1.727, 23.214], [10.325, 3.687, 20.029], [5.185, 3.498, 19.962], [1.178, 5.23, 21.825], [1.179, 8.734, 21.822], [1.181, 1.733, 21.832], [9.154, 8.743, 21.624], [3.942, 6.984, 23.581], [9.992, 8.774, 17.699], [10.018, 7.049, 14.508], [4.323, 6.517, 17.47], [6.749, 3.475, 23.644], [3.906, 8.744, 21.625], [9.183, 8.929, 19.437], [5.513, 8.916, 18.152], [3.941, 3.482, 23.591], [5.318, 6.978, 22.115], [7.901, 5.227, 23.213], [9.495, 0.653, 15.829], [1.504, 6.982, 23.634], [9.157, 1.731, 21.632], [5.312, -0.02, 22.114], [10.192, 3.152, 16.378], [9.585, 5.041, 17.906], [1.261, 6.601, 17.183], [10.563, -0.017, 22.116], [6.616, -0.231, 15.59], [2.918, 2.96, 16.205], [3.959, 8.583, 19.465], [6.754, 6.978, 23.64], [4.139, 5.277, 19.304], [2.792, 7.543, 16.38], [7.901, 8.732, 23.211], [7.792, 0.745, 16.827], [10.445, 0.007, 20.024], [8.243, 0.143, 18.749], [2.651, 5.23, 23.211], [6.428, 8.729, 21.825], [2.649, 1.731, 23.219], [9.188, 3.482, 23.588], [6.663, 5.229, 18.477], [1.497, -0.02, 23.643], [10.421, 1.902, 17.962], [4.38, 3.725, 17.534], [2.797, 1.319, 17.43], [4.453, -0.053, 19.971], [9.188, -0.021, 23.589], [7.975, 7.313, 19.04], [7.961, 2.752, 16.817], [6.356, 3.241, 18.11], [6.746, -0.02, 23.64], [10.295, 6.716, 19.942], [3.939, -0.017, 23.587], [1.5, 3.484, 23.646], [10.566, 6.983, 22.112], [9.372, 1.858, 19.583], [1.107, 5.405, 18.873], [10.565, 3.479, 22.12], [1.123, 2.092, 15.384], [9.156, 5.233, 21.628], [9.193, 6.984, 23.581], [3.908, 5.228, 21.628], [2.65, 8.735, 23.209], [3.906, 1.735, 21.633], [5.313, 3.476, 22.119], [2.53, 4.11, 19.444], [6.43, 5.226, 21.829], [8.562, 5.234, 19.585], [2.64, 6.687, 19.495], [1.693, 9.069, 15.403], [4.821, 3.437, 11.495], [0.936, -0.04, 17.097], [3.539, 1.998, 19.445], [7.272, 7.268, 16.153], [6.389, 8.443, 14.537], [5.222, 6.994, 19.979], [9.034, 5.694, 12.535], [4.314, 1.748, 15.31], [5.93, 1.342, 17.799], [2.762, 8.671, 13.334], [1.371, 4.049, 17.03], [9.555, 4.529, 14.991], [2.847, 9.047, 17.821], [0.21, 0.472, 13.767], [7.854, 3.216, 19.52], [2.825, 6.493, 14.441], [4.056, 1.853, 13.242], [4.535, -0.049, 16.69], [4.387, 8.566, 15.308], [9.6, 6.894, 16.582]]}, "notes_on_the_results": {"known_limit": "Where our DFT code holds a lanthanide's 4f shell in the core, it uses pslibrary's PAW files with an added f projector. That projector was set by agreement with VASP, so a repeat in VASP isn't wholly independent. "}, "run_times": ["melt and quench of 2 cells with the learned potential PET-MAD, 64 runs (164 atoms): 3,923 to 6,856 s each on 4 vCPUs (AMD EPYC).", "r²SCAN relaxation in VASP, 127 runs (164 atoms): 1,276 to 7,498 s each on 16 vCPUs (AMD EPYC, Intel Xeon).", "HSE06 single point in VASP, 4 runs (164 atoms): 1,474 to 2,266 s each on 16 vCPUs (AMD EPYC)."]}